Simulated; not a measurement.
{"formula": "CuMn3(PO4)4", "space_group": "Pm", "property": "relaxed structure and formation energy", "method": {"name": "r²SCAN", "program": "dft", "known_error": "On oxides and halides in our tests, it missed measured formation enthalpies by 0.07 eV per atom and volumes by 1% on average. Its competing phases and elements may have used any of our builds. Put on one zero, their energies agreed within 0.13 meV per atom in nine of ten, but about one magnetic run in fifty ended in another state."}, "notes": ["The hull is built from a list of measured and predicted phases of these elements, in the same method. Most of those were relaxed by a learned potential and then loosely by DFT, which in a few left the potential's cell as it was.", "In our tests the cohesive energies of 22 transition metals missed by 0.4 eV per atom on average, and a compound carries its elements' errors in proportion.", "The states at the Fermi level are averaged over about 0.1 eV.", "A label such as Mn1 counts that element's sites, in the structure's order.", "Our list of phases has no other structure of this formula, so none was compared.", "r²SCAN binds monovalent Cu in oxides too weakly against divalent Cu and the metal, by about 0.1 eV for each Cu atom in our test against measurement. So it makes Cu₂O unstable against CuO and Cu, though the real one is stable.", "Without a U, r²SCAN can turn an insulating oxide or halide with moments into a metal.", "r²SCAN can give a metal moments that are too large, or that the real one lacks, and can choose the wrong order."], "caution": "Some of these results are doubtful; see the notes after them.", "values": {"formation_energy_eV_per_atom": -2.116, "energy_above_hull_meV_per_atom": 36, "cohesive_energy_eV_per_atom": 5.14, "band_gap_eV": 0.0, "states_at_fermi_level_per_eV_per_atom": 0.08, "unenhanced_sommerfeld_coefficient_mJ_per_K2_per_mol_of_atoms": 0.18, "density_g_per_cm3": 3.81, "volume_Å3_per_atom": 11.04, "magnetic_order": "antiferromagnetic", "kind_of_order_is_decided_in_this_method": false, "net_moment_μB_per_formula_unit": 0.0, "dimensions_of_bonding": 3, "is_polar": true, "nearest_neighbours_Å": {"P–O": 1.5, "Mn–O": 1.85, "Cu–O": 1.87}, "neighbours": {"Cu": "6 O (4 at 1.87 to 2.04 and 2 at 2.32 Å) [CuO₆ octahedron, uneven bonds, angles 64 to 116°]", "Mn1": "6 O at 1.85 to 2.20 Å [MnO₆ octahedron, uneven bonds, angles 66 to 118°]", "Mn2": "6 O (2 at 1.87, 2 at 1.97 and 2 at 2.07 Å) [MnO₆ octahedron, uneven bonds, angles 69 to 117°]", "Mn3": "6 O (4 at 1.86 to 1.98 and 2 at 2.24 Å) [MnO₆ octahedron, uneven bonds, angles 65 to 120°]", "P1, P2, P3 and P4": "4 O at 1.50 to 1.57 Å", "O1, O3, O5, O6, O7 and O8": "1 P at 1.52 to 1.54 Å and 1 Mn at 1.85 to 1.87 Å (P–O–Mn 131 to 138°)", "O2 and O4": "1 P at 1.50 to 1.51 Å and 1 Cu at 1.87 to 1.89 Å (P–O–Cu 126 to 135°)", "O9": "1 P at 1.56 Å, 1 Cu at 2.04 Å and 1 Mn at 2.07 Å", "O10": "1 P at 1.56 Å and 2 Mn at 1.99 and 2.24 Å", "O11": "1 P at 1.56 Å, 1 Mn at 1.97 Å (P–O–Mn 127°) and 1 Cu at 2.32 Å", "O12": "1 P at 1.57 Å and 2 Mn at 1.98 and 2.20 Å"}, "shortest_distances_of_other_pairs_Å": {"Cu–Mn": 3.73, "Mn–Mn": 3.78}, "lowest_mixture_of_other_formulas": [{"formula": "MnPO4", "space_group": "P2_1/c", "share_of_atoms": 0.5, "formation_energy_eV_per_atom": -2.295, "structure_is_by_analogy": true}, {"formula": "Cu2P2O7", "space_group": "C2/c", "share_of_atoms": 0.229, "formation_energy_eV_per_atom": -1.811, "structure_is_from": "the Materials Project"}, {"formula": "MnP2O7", "space_group": "P-1", "share_of_atoms": 0.208, "formation_energy_eV_per_atom": -2.223, "structure_is_from": "the Materials Project"}, {"formula": "MnO2", "space_group": "P4_2/mnm", "share_of_atoms": 0.062, "formation_energy_eV_per_atom": -2.008, "structure_is_from": "the Materials Project"}], "energy_above_that_mixture_meV_per_atom": 36}, "structure": {"cell": {"a": 4.747, "b": 5.811, "c": 9.604, "beta": 90.53}, "sites": [["Cu", "1a", -0.0057, 0, 0.011], ["Mn", "1a", 0.342, 0, 0.5073], ["Mn", "1b", 0.4745, 0.5, 0.0668], ["Mn", "1b", 0.8356, 0.5, 0.5697], ["P", "1a", 0.5095, 0, 0.1968], ["P", "1a", 0.8096, 0, 0.6969], ["P", "1b", 0.3026, 0.5, 0.3807], ["P", "1b", 1.0288, 0.5, 0.886], ["O", "1a", 0.1255, 0, 0.6677], ["O", "1a", 0.1928, 0, 0.18], ["O", "1a", 0.5772, 0, 0.3543], ["O", "1a", 0.7592, 0, 0.8509], ["O", "1b", 0.0684, 0.5, 0.7281], ["O", "1b", 0.2454, 0.5, 0.2242], ["O", "1b", 0.6204, 0.5, 0.4067], ["O", "1b", 0.7134, 0.5, 0.9134], ["O", "2c", 0.1912, 0.2983, 0.9568], ["O", "2c", 0.1549, 0.2944, 0.4537], ["O", "2c", 0.6543, 0.2116, 0.1271], ["O", "2c", 0.6569, 0.2051, 0.6216]], "relaxed_in": "r²SCAN", "before_relaxation": {"source": "a calculated one from the Materials Project", "space_group": "Pm", "cell": {"a": 4.905, "b": 6.009, "c": 9.83, "beta": 90.79}, "sites": [["Cu", "1a", 0, 0, 0], ["Mn", "1a", 0.342, 0, 0.5044], ["Mn", "1b", 0.465, 0.5, 0.0759], ["Mn", "1b", 0.8407, 0.5, 0.5731], ["P", "1a", 0.4861, 0, 0.1889], ["P", "1a", 0.83, 0, 0.6907], ["P", "1b", 0.3191, 0.5, 0.3885], ["P", "1b", 0.9866, 0.5, 0.8906], ["O", "1a", 0.1399, 0, 0.6699], ["O", "1a", 0.1709, 0, 0.1719], ["O", "1a", 0.5523, 0, 0.343], ["O", "1a", 0.775, 0, 0.8446], ["O", "1b", 0.0521, 0.5, 0.7382], ["O", "1b", 0.2484, 0.5, 0.2358], ["O", "1b", 0.6314, 0.5, 0.4067], ["O", "1b", 0.6787, 0.5, 0.9116], ["O", "2c", 0.1393, 0.3022, 0.9633], ["O", "2c", 0.1787, 0.2999, 0.4608], ["O", "2c", 0.6224, 0.2032, 0.12], ["O", "2c", 0.6816, 0.1992, 0.6187]]}}, "notes_on_the_results": {"notes": ["DFT reaches this structure both by itself and after a learned potential has taken the relaxation's first steps. No distortion of lower symmetry was looked for, except any that an order of spins or orbitals brings, so the crystal may be unstable against one.", "In r²SCAN+U the crystal comes out ferrimagnetic instead.", "Through its 6 O, Cu shares an edge with 1 P, and corners with 4 Mn and 4 P. Through their 6 O, Mn1 and Mn3 each share an edge with 1 P, and corners with 4 Mn (Mn–O–Mn 129°) and 4 P. Through its 6 O, Mn2 shares an edge with 1 P, and corners with 4 Cu and 4 P. Through its 4 O, each P shares edges with 0 to 1 Cu and 0 to 1 Mn, and corners with 0 to 2 Cu and 2 to 4 Mn.", "The formation energy is relative to fcc Cu, antiferromagnetic δ-Mn (lower in r²SCAN than its usual form), black P (measured enthalpies usually start from red P or else from white P, which lies higher) and O₂ molecules.", "The magnetic order is undecided, since the lowest states are too close to rank with confidence."]}, "run_times": {"relaxation_and_ground_state": ["The learned potential PET-OMat, first guess at the structure, which DFT may not use (24 atoms): 10 s on 4 vCPUs (AMD EPYC).", "r²SCAN single point, 2 runs (24 atoms, 36 k-points, spin-polarised): 46 to 47 s each on 4 vCPUs (Intel Xeon).", "r²SCAN single point, 41 runs (spin-polarised): from 12 s (48 atoms, 36 k-points, light settings) to 2.3 min (48 atoms, 96 k-points) on 16 vCPUs, summing to 25 min.", "r²SCAN relaxation, 6 runs (spin-polarised): from 26 s (24 atoms, 48 k-points, 8 steps) to 6.8 min (48 atoms, 96 k-points, 13 steps) on 16 vCPUs, summing to 18 min.", "r²SCAN single point with band energies (48 atoms, 168 k-points, bands at 139 k-points, spin-polarised): 9.8 min on 16 vCPUs (Intel Xeon).", "Together these used 14 vCPU-hours."]}}